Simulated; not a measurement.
{"formula": "Sc2Zn3Al3", "space_group": "Pmmm", "property": "optical response and colour of a metal", "method": {"name": "r²SCAN", "program": "dft", "known_error": "In our tests on 21 metals, its reflectance near 633 nm missed the measured one by 4 percentage points in the median, but by 19 to 28 in copper, TiN and AuAl₂, and in an earlier test by 38 in VN."}, "notes": ["The spectrum is that of independent particles, without local fields or spin–orbit coupling. The free electrons' damping isn't calculated, but taken as 0.1 eV. The transitions between bands are smeared by 0.1 eV, and their lifetimes, which would smooth peaks and dips, are left out.", "A reflectance is a flat surface's at normal incidence, and the colour is that of its mirror reflection in daylight. They and ε are means over polarisations. The film is free-standing and has that mean ε, and the sunlight is AM1.5G. The sphere is far smaller than the wavelength, and a value for a range is a mean over photon energy.", "The lowest plasmon is taken as the first energy at which ε₁ rises through zero with an ε₂ under 2, or under 5 if that zero is sharp. The strongest peak of energy loss can lie far higher. Over 8 eV ε₁ often grazes zero, so the plasmon can be many eV wide, and another zero could have counted. Its energy hasn't been tested against measurement."], "structure": {"cell": {"a": 4.063, "b": 4.048, "c": 8.109}, "sites": [["Sc", "2q", 0, 0, 0.2491], ["Zn", "1e", 0, 0.5, 0], ["Zn", "2t", 0.5, 0.5, 0.2498], ["Al", "1b", 0.5, 0, 0], ["Al", "1d", 0.5, 0, 0.5], ["Al", "1g", 0, 0.5, 0.5]], "relaxed_in": "r²SCAN", "starting_structure": "a calculated one from the Alexandria database"}, "values": {"unscreened_plasma_energy_of_free_electrons_eV": 5.32, "least_unscreened_plasma_energy_over_polarisations_eV": 4.98, "polarisation_of_plasmon_and_onset": "along b", "lowest_plasmon_eV": 14.4, "interband_onset_eV": null, "reflectance_percent": {"450 nm": 54, "550 nm": 57, "633 nm": 54, "650 nm": 54}, "permittivity_at_633_nm": {"ε1": 0.68, "ε2": 21}, "interband_ε2": {"0.5 eV": 40, "0.75 eV": 29, "1 eV": 28, "1.25 eV": 25, "1.5 eV": 22, "2 eV": 21, "3 eV": 14, "5 eV": 12}, "colour_CIELAB": {"L*": 80, "a*": -3, "b*": 2, "C*": 3}, "sunlight_absorbed_by_an_opaque_piece_percent": 39, "daylight_through_a_10_nm_film_percent": 21, "width_of_hyperbolic_range_eV": 0.0, "absorption_of_a_small_sphere_in_water_um2_per_um3": {"400 to 700 nm": 15, "700 to 1350 nm": 5.8}, "mean_interband_ε2_from_800_to_2500_nm": 28}, "ground_state": {"method": "r²SCAN", "program": "dft", "energy_above_hull_meV_per_atom": 27, "magnetic_order": "none"}, "notes_on_the_results": {"notes": ["The free electrons' plasma energy is 5.32 eV (5.4 along a, 5.5 along b and 5.0 along c). The plasmon is given for light polarised along b, where the crystal conducts best. That polarisation's ε₁ first rises through zero at 4.11 eV, but with an ε₂ of 11 that is too damped to count as a plasmon. The lowest zero that is sharp, or has little loss, is the plasmon at 14.40 eV.", "Up to 8 eV, the mean ε₂ of the transitions between bands has a local peak of 14 at 4.5 eV. For light polarised along b, the ε₂ of the transitions between bands is already over 1 at 0.3 eV, the lowest energy that is looked at, so no onset is given. A clear window, in which it stays under 1 just above the plasmon, is looked for only where the plasmon lies under 5 eV.", "At 633 nm, by axis, ε is 0.47 + 22i along a, −1.3 + 22i along b and 2.9 + 19i along c. Depending on the polarisation, it reflects 55% along a, 56% along b and 50% along c, a contrast of 6 points.", "The absorption of a small sphere of it in water has no strong, clear peak between 0.5 and 5 eV, but rises to 43 μm² per μm³ by 5 eV. The sphere's plasmon needs ε₁ near −3.5 and a small ε₂.", "From 1.67 eV to 2.19 eV, ε₁ is negative for one polarisation and positive for another, and that is the widest of several such stretches. But to count as hyperbolic it has to be larger in size than ε₂ in both, and no such range is 0.05 eV wide. Within that stretch it comes nearest at 1.87 eV, where ε is 1.1 + 22i along a, −1.8 + 22i along b and 1.4 + 17i along c."]}, "run_times": {"this_property": ["r²SCAN single point with independent-particle optics (8 atoms, 448 k-points, 51 empty bands): 12 min on 4 vCPUs (AMD EPYC)."]}}